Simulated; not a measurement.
{"material": "amorphous La₂Si₂O₇", "defect": "Al in place of Si", "method": "These results are calculated by density functional theory, in the hybrid HSE06 unless a key names another functional. The film is modelled by 6 periodic cells, with no surface, which were chosen from 8 for a low energy, a wide gap and few dangling bonds. First the learned potential PET-MAD-S 1.6 quenched them from the melt at about 70 K/ps, with springs to keep hot anions from pairing. r²SCAN then aged each by keeping whichever of over 100 local disturbances lowered it, and r²SCAN+rVV10 relaxed it to zero stress. Plain r²SCAN then relaxed its atoms once more. Each site is a random Si atom of a cell. The film only relaxes about the defect, and isn't melted or annealed with it, so an impurity that was there during growth may be bonded otherwise. Our plane-wave PAW DFT code relaxed each charge at fixed volume and spin, first in r²SCAN (500 eV) from distorted starts and from the neighbouring charges' structures, and then in HSE06 (450 eV) from the best of those, at Γ. Spin–orbit coupling and zero-point motion are left out. Charged cells have Kumagai and Oba's correction, and vertical levels that of Gake et al., both in our own code, with the film's dielectric constants from perturbation theory in r²SCAN, at Γ in one to three of its cells.", "known_error": "In our tests, mostly on vacancies, H and main-group guests in oxides and nitrides, a site's thermodynamic level in HSE06 moved by 0.05 eV in VASP at the same structures (root mean square), by 0.2 in a cell four times as large, and by 0.2 with 60% more starts, which moved a mean of six sites by 0.1. Most hardly moved, and a few by 1 eV or more. Those starts moved HSE06's vertical levels by 0.4 eV, and formation energies in both HSE06 and r²SCAN by 0.2, apart from two sites in Si₃N₄. Where we compared them, HSE06's gaps of such cells lay from about 1.5 eV under measured ones (SiO₂ and AlN) to about 1 over (Nb₂O₅), so whether a level near an edge is in a real film's gap isn't settled.", "check_against_measurements": "In HSE06, eleven vertical levels in amorphous oxides were 0.9 eV from measured absorption, photoemission and detrapping energies (root mean square), which misses our bar of 0.6, though an absorption also has the attraction that these leave out. The error in a change was 1.2 eV, against 2.1 for predicting none. HSE06's thermodynamic levels in two silicate glasses failed against redox potentials in melts: under 80% of pairs were in order, and changes were worse than predicting none. A melt compensates each charge and these cells don't, and the errors follow the defect's charge, by about 1 eV for each unit.", "definitions": "A level is the Fermi level at which two relaxed charges are equal in energy, whatever barrier lies between them. A vertical level keeps the atoms of its first charge, and has no attraction between electron and hole. Each method's edges are its own highest filled and lowest empty levels of the same cell with nothing added. They can be tail states, and they and the film's own traps can lie on the miscoordinated atoms that a fast quench leaves. U is the level at which a charge gains an electron less that at which it loses one. It is given only at sites where every carrier is on or beside the defect, and the spin on the Al changes in both steps with no bond between anions made or broken, so its mean needn't be the difference of the mean levels. A carrier counts as spread if under about half of it lies in a sphere of 15 atoms' volume. So small a cell can't hold a shallow, hydrogen-like state. A state with no unpaired electron is spin-restricted. Each method has its own state of each charge, which is the lowest that it found, except that one with a spread carrier has to be 0.7 eV lower to count, and one with a carrier trapped elsewhere 0.5 eV. Charges that weren't tried can be lower, as the film itself can trap further carriers. A bond is any contact within 0.45 Å of the covalent radii's sum that no third atom bridges at over 80°. Formation energies have the Fermi level at the method's own valence edge, and exchange atoms with fcc Al and Si. They leave out what the glass itself gained, where undoing the defect shows a gain. If the Al held all the change, its formal valence would be the charge plus 4. An atom's spin or share is that in its Voronoi cell.", "charges_tried": ["0", "−1"], "site": "6 of 6", "place_angstrom": [9.93, 8.52, 10.4], "bonds_of_the_Si_that_was_there_in_r2scan": "O at 1.61, O at 1.62, O at 1.64, O at 1.65 Å", "the_host_cells_atoms_by_number_of_bonds_in_r2scan": {"La": {"6": 3, "7": 9, "8": 8}, "O": {"2": 5, "3": 45, "4": 20}, "Si": {"4": 20}}, "structure_before_relaxing_made_from_the_r2scan_host": {"lattice_angstrom": [[11.977, -0.311, 0.285], [-0.309, 11.547, -0.32], [0.277, -0.315, 11.584]], "positions_angstrom": {"La1": [6.48, 7.74, 9.42], "La2": [6.66, 2.02, 5.07], "La3": [6.73, 9.96, 1.28], "La4": [5.47, 8.17, 4.59], "La5": [9.79, 0.38, -0.18], "La6": [0.75, 9.2, 0.28], "La7": [9.28, 1.43, 8.03], "La8": [9.36, 7.27, 3.29], "La9": [0.95, -0.21, 9.03], "La10": [10.35, 4.17, 1.32], "La11": [0.18, 10.12, 3.99], "La12": [3.38, 5.8, 7.99], "La13": [4.55, 1.27, 8.06], "La14": [1.19, 6.81, 2.99], "La15": [9.71, 8.81, 7.21], "La16": [10.14, 1.26, 3.69], "La17": [2.3, 3.26, 2.92], "La18": [10.43, 4.46, 5.61], "La19": [10.85, 5.68, 9.47], "La20": [4.13, 1.22, 0.53], "O21": [10.9, 0.72, 9.35], "O22": [4.3, 6.11, 5.93], "O23": [7.11, 6.42, 4.7], "O24": [6.88, 0.84, 7.22], "O25": [5.88, 3.31, 6.88], "O26": [1.76, 9.28, 9.64], "O27": [8.2, 0.31, 10.0], "O28": [4.76, 9.42, 2.6], "O29": [12.27, -0.19, 2.82], "O30": [6.24, 9.87, 10.7], "O31": [9.47, 3.77, 10.65], "O32": [1.03, 2.46, 6.84], "O33": [11.06, 7.54, 11.03], "O34": [10.6, 5.21, 3.43], "O35": [10.61, 9.65, 9.42], "O36": [6.36, 10.16, 8.28], "O37": [7.37, 7.7, 7.06], "O38": [9.0, 10.79, 2.36], "O39": [4.6, 4.47, 3.8], "O40": [3.07, 10.6, 7.9], "O41": [2.05, 1.42, 4.75], "O42": [12.03, 2.73, 4.66], "O43": [4.12, 8.09, 8.87], "O44": [1.0, 4.77, 1.53], "O45": [1.9, 1.77, 1.2], "O46": [6.54, 0.85, 1.4], "O47": [1.96, 8.95, 2.43], "O48": [4.11, 1.54, 3.18], "O49": [1.06, 5.03, 7.97], "O50": [8.48, 10.72, 6.93], "O51": [2.17, 5.01, 4.57], "O52": [11.52, 7.1, 7.72], "O53": [6.55, 3.22, 2.64], "O54": [7.26, 5.24, 10.86], "O55": [7.47, 9.0, 3.43], "O56": [11.27, 1.8, 1.48], "O57": [9.02, 2.71, 5.3], "O58": [3.42, 3.42, 8.47], "O59": [4.2, 3.59, 1.38], "O60": [4.5, 0.99, 5.71], "O61": [8.79, 9.69, -0.13], "O62": [8.8, 2.25, 1.72], "O63": [9.44, 6.7, 5.76], "O64": [9.03, 7.57, 9.39], "O65": [5.59, 0.6, 10.04], "O66": [7.43, 3.43, 8.99], "O67": [1.95, 6.67, 11.94], "O68": [12.51, -0.58, 11.76], "O69": [2.17, 8.09, 7.31], "O70": [0.2, 9.83, 6.65], "O71": [2.98, 1.52, 10.12], "O72": [0.68, 7.87, 5.06], "O73": [5.75, 5.52, 8.5], "O74": [10.85, 3.44, 7.93], "O75": [9.69, 9.52, 4.64], "O76": [3.6, 6.93, 3.56], "O77": [2.86, 10.77, 3.8], "O78": [0.92, 2.81, 9.33], "O79": [5.92, 5.64, 1.75], "O80": [5.99, 10.03, 5.71], "O81": [2.6, 4.29, 10.76], "O82": [3.07, 10.71, 0.98], "O83": [12.04, 4.78, 11.23], "O84": [7.89, 5.05, 6.98], "O85": [8.52, 6.01, 1.39], "O86": [11.41, 8.09, 2.69], "O87": [8.15, 0.09, 4.7], "O88": [11.52, 0.4, 5.7], "O89": [6.63, 7.78, 0.38], "O90": [7.19, 2.75, 11.6], "Si91": [0.62, 1.9, 5.38], "Si92": [2.9, 9.1, 8.48], "Si93": [7.22, 2.29, 1.43], "Si94": [6.64, 4.35, 7.83], "Si95": [7.87, 3.77, 10.53], "Si96": [0.68, 8.25, 6.63], "Si97": [6.78, -0.47, 9.98], "Si98": [7.84, 6.48, 6.12], "Si99": [3.25, 9.93, 2.38], "Si100": [8.46, 10.24, 3.81], "Si101": [5.3, 4.27, 2.32], "Si102": [7.05, 6.28, 0.76], "Si103": [0.5, 1.01, 1.19], "Si104": [1.53, 5.15, 11.66], "Si105": [0.46, 3.54, 7.94], "Si106": [3.66, 5.65, 4.53], "Si107": [6.85, 10.77, 6.81], "Si108": [3.55, 0.76, 4.46], "Si109": [2.51, 3.01, 9.75], "Al110": [9.93, 8.52, 10.4]}}, "gap_in_hse06_ev": 5.77, "gap_in_r2scan_ev": 4.46, "levels": [{"charges": "0/−1", "above_valence_edge_in_hse06_ev": 1.58, "below_conduction_edge_in_hse06_ev": 4.19, "above_valence_edge_in_r2scan_ev": 0.84, "notes_on_hse06": ["Here a carrier lies mainly on the film's atoms beyond the defect's first neighbours at charge 0, in a trap that the film has anyway or that the defect made."]}], "states_in_hse06": [{"charge": "0", "unpaired_electrons": 1, "carriers": "some trapped elsewhere in the film", "lowest_of_the_charges_tried_at_fermi_levels": "below 1.58 eV", "formation_energy_in_r2scan_ev": 2.32, "bonds_of_the_added_Al": "O at 1.73, O at 1.75, O at 1.77, O at 1.78 Å", "atoms_with_most_spin": [{"atom": "O38", "spin": 0.67, "from_the_added_atom_angstrom": 4.2, "bonds": "Si at 1.83, La at 2.43, La at 2.58 Å"}, {"atom": "O87", "spin": 0.31, "from_the_added_atom_angstrom": 6.2, "bonds": "Si at 1.69, La at 2.44, La at 2.46 Å"}], "other_minima": [{"uncorrected_energy_over_this_in_hse06_ev": 0.22, "unpaired_electrons": 1}], "unpaired_electrons_tried_in_either_method": [1], "starts": {"HSE06": 3, "r²SCAN": 11}, "largest_force_ev_per_angstrom": 0.025, "relaxed_positions_of_atoms_that_moved_over_0.15_angstrom": {"La2": [6.67, 2.18, 5.04], "La3": [6.57, 9.95, 1.27], "La7": [9.32, 1.65, 8.28], "O21": [10.91, 0.86, 9.53], "O24": [6.99, 0.87, 7.09], "O28": [4.74, 9.44, 2.88], "O29": [12.13, -0.31, 2.81], "O30": [6.35, 9.78, 10.56], "O36": [6.54, 10.2, 8.1], "O38": [8.65, 10.84, 2.52], "O41": [2.19, 1.61, 4.8], "O45": [1.92, 1.6, 1.31], "O50": [8.83, 11.01, 7.05], "O55": [7.38, 8.86, 3.34], "O60": [4.62, 0.87, 5.67], "O61": [8.77, 9.81, 0.13], "O65": [5.57, 0.48, 9.95], "O77": [2.75, 10.88, 3.76], "O80": [7.01, 9.94, 5.51], "O82": [3.41, 10.68, 1.02], "O87": [8.03, 0.22, 4.43], "O88": [11.7, 0.39, 5.63], "Si100": [8.11, 10.13, 4.12], "Si107": [7.24, 10.91, 6.8], "Al110": [9.86, 8.54, 10.53]}}, {"charge": "−1", "unpaired_electrons": 0, "lowest_of_the_charges_tried_at_fermi_levels": "above 1.58 eV", "formation_energy_in_r2scan_ev": 3.16, "correction_included_in_hse06_ev": 0.13, "bonds_of_the_added_Al": "O at 1.72, O at 1.74, O at 1.76, O at 1.77 Å", "other_minima": [{"uncorrected_energy_over_this_in_hse06_ev": 0.2, "unpaired_electrons": 0}], "unpaired_electrons_tried_in_either_method": [0], "starts": {"HSE06": 2, "r²SCAN": 9}, "largest_force_ev_per_angstrom": 0.023, "relaxed_positions_of_atoms_that_moved_over_0.15_angstrom": {"O61": [8.71, 9.85, -0.09]}}]}